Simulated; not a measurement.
{"material": "amorphous Ta₀.₈Si₀.₂O₂.₄ on 4H-SiC", "family": "amorphous insulators on GaN and silicon carbide", "design": {"channel": "4H-SiC", "host": "Ta", "guest": "Si", "share": 0.2, "nitrogen": 0}, "what": "one periodic stack of amorphous Ta₀.₈Si₀.₂O₂.₄ and 4H-SiC(0001), with two interfaces", "formula": "Ta24C120H24O84Si126", "method": "Quenched from the melt with the learned potential PET-MAD, and partly relaxed in r²SCAN with the channel's inner planes held. The barriers use this stack's line-up, HSE06 edges for the channel, and dielectric-dependent PBE0 edges for the vibrating glass. The channel is two mirrored halves, whose backs are capped with hydrogen and face each other across a gap.", "check_against_measurements": {"summary": "Barriers for holes were compared with 18 photoemission values from three groups, mostly of simple oxides on GaN. A change of insulator within one group's values was 0.63 eV off, against 1.03 eV for predicting no change, but among the metal oxides alone it was hardly better than predicting no change. Barriers for electrons failed the same check (1.6 eV off, no better than no change), and oxynitrides, the interface's own dipole and the other properties are unchecked.", "properties": {"barrier for holes": {"bar": "missed, with an error in a change of 0.63 eV, where 0.5 was allowed and predicting no change gives 1.03", "least_change_taken_as_resolved": "0.65 eV"}}, "failed": {"barrier for electrons": "an error in a change of 1.63 eV, against a bar of 0.50 and 1.60 for predicting no change"}}, "known_limit": "Against 12 measured cases on GaN and SiC, ten of this method's conduction edges were within about 0.8 eV, as often high as low. MgO's was about 3 eV too low, and that of an oxide of Al and Ti 1.5 eV too high. So a change in the barrier for electrons between insulators was no better than predicting none.", "caveats": ["By our own rule, a cell is partly crystallised if its cations' strongest Bragg peak is over half a perfect crystal's. Glassy ones have 0.15 to 0.4 of it, and some lie between.", "The hybrid's gaps of these glasses can miss those of real films by about 2 eV either way. Silica's is 9.9 eV against a measured 8.9 (Afanas'ev and Stesmans, 2000), and MgO's barriers on GaN are 2.3 eV for holes and 0.1 for electrons, against a measured 1.2 and 2.8 (Supardan and colleagues, 2019)."], "quench_ps": 13.8, "partly_crystallised": false, "strongest_bragg_peak_of_the_cations": 0.245, "barriers_ev": {"electrons": 0.803, "holes": 2.114}, "r2scan_gap_at_one_k_point_ev": 1.621, "largest_force_left_ev_angstrom": 0.063, "structure_from_learned_potential": {"lattice_angstrom": [[9.228, 5.328, 0.0], [-9.228, 5.328, 0.0], [0.0, 0.0, 46.884]], "sites_fractional": [["Si", 0.0033, 0.5103, 0.5857], ["Si", 0.1697, 0.8377, 0.584], ["Si", 0.0017, 0.0023, 0.583], ["Si", 0.1704, 0.332, 0.5864], ["Si", 0.3402, 0.6761, 0.5854], ["Si", 0.3318, 0.1669, 0.5843], ["Si", 0.5054, 0.5029, 0.5855], ["Si", 0.6696, 0.8403, 0.584], ["Si", 0.5038, 0.0049, 0.5841], ["Si", 0.6698, 0.3387, 0.5832], ["Si", 0.8333, 0.6685, 0.5843], ["Si", 0.8377, 0.176, 0.5852], ["C", 0.1712, 0.6713, 0.5715], ["C", 0.3359, 0.0031, 0.5712], ["C", 0.1678, 0.1688, 0.5702], ["C", 0.3362, 0.5032, 0.5736], ["C", 0.5035, 0.8385, 0.5702], ["C", 0.4999, 0.3346, 0.5711], ["C", 0.6687, 0.6713, 0.5715], ["C", 0.8363, 0.0071, 0.5715], ["C", 0.6704, 0.1715, 0.5711], ["C", 0.8366, 0.5048, 0.5704], ["C", 0.0006, 0.8344, 0.5709], ["C", 0.0062, 0.3413, 0.573], ["Si", 0.1675, 0.6672, 0.5311], ["Si", 0.3337, 0.0004, 0.5308], ["Si", 0.1669, 0.1674, 0.5306], ["Si", 0.3336, 0.5003, 0.5319], ["Si", 0.5003, 0.8339, 0.5306], ["Si", 0.4996, 0.3335, 0.5309], ["Si", 0.6668, 0.6672, 0.531], ["Si", 0.8336, 0.0015, 0.5309], ["Si", 0.6674, 0.1672, 0.5308], ["Si", 0.8342, 0.501, 0.5306], ["Si", 0.9999, 0.8331, 0.5307], ["Si", 0.0014, 0.335, 0.5317], ["C", 0.1667, 0.5, 0.5175], ["C", 0.3333, 0.8333, 0.5175], ["C", 0.1667, 1.0, 0.5175], ["C", 0.3333, 0.3333, 0.5175], ["C", 0.5, 0.6667, 0.5175], ["C", 0.5, 0.1667, 0.5175], ["C", 0.6667, 0.5, 0.5175], ["C", 0.8333, 0.8333, 0.5175], ["C", 0.6667, 1.0, 0.5175], ["C", 0.8333, 0.3333, 0.5175], ["C", 0.0, 0.6667, 0.5175], ["C", 0.0, 0.1667, 0.5175], ["Si", 0.1667, 0.5, 0.4771], ["Si", 0.3333, 0.8333, 0.4771], ["Si", 0.1667, 1.0, 0.4771], ["Si", 0.3333, 0.3333, 0.4771], ["Si", 0.5, 0.6667, 0.4771], ["Si", 0.5, 0.1667, 0.4771], ["Si", 0.6667, 0.5, 0.4771], ["Si", 0.8333, 0.8333, 0.4771], ["Si", 0.6667, 1.0, 0.4771], ["Si", 0.8333, 0.3333, 0.4771], ["Si", 0.0, 0.6667, 0.4771], ["Si", 0.0, 0.1667, 0.4771], ["C", 0.1667, 0.6667, 0.4637], ["C", 0.3333, 0.0, 0.4637], ["C", 0.1667, 0.1667, 0.4637], ["C", 0.3333, 0.5, 0.4637], ["C", 0.5, 0.8333, 0.4637], ["C", 0.5, 0.3333, 0.4637], ["C", 0.6667, 0.6667, 0.4637], ["C", 0.8333, 0.0, 0.4637], ["C", 0.6667, 0.1667, 0.4637], ["C", 0.8333, 0.5, 0.4637], ["C", 0.0, 0.8333, 0.4637], ["C", 0.0, 0.3333, 0.4637], ["Si", 0.1667, 0.6667, 0.4234], ["Si", 0.3333, 0.0, 0.4234], ["Si", 0.1667, 0.1667, 0.4234], ["Si", 0.3333, 0.5, 0.4234], ["Si", 0.5, 0.8333, 0.4234], ["Si", 0.5, 0.3333, 0.4234], ["Si", 0.6667, 0.6667, 0.4234], ["Si", 0.8333, 0.0, 0.4234], ["Si", 0.6667, 0.1667, 0.4234], ["Si", 0.8333, 0.5, 0.4234], ["Si", 0.0, 0.8333, 0.4234], ["Si", 0.0, 0.3333, 0.4234], ["C", 1.0, 0.5, 0.4101], ["C", 0.1667, 0.8333, 0.4101], ["C", 0.0, 0.0, 0.4101], ["C", 0.1667, 0.3333, 0.4101], ["C", 0.3333, 0.6667, 0.4101], ["C", 0.3333, 0.1667, 0.4101], ["C", 0.5, 0.5, 0.4101], ["C", 0.6667, 0.8333, 0.4101], ["C", 0.5, 1.0, 0.4101], ["C", 0.6667, 0.3333, 0.4101], ["C", 0.8333, 0.6667, 0.4101], ["C", 0.8333, 0.1667, 0.4101], ["Si", 1.0, 0.5, 0.3697], ["Si", 0.1667, 0.8333, 0.3697], ["Si", 0.0, 0.0, 0.3697], ["Si", 0.1667, 0.3333, 0.3697], ["Si", 0.3333, 0.6667, 0.3697], ["Si", 0.3333, 0.1667, 0.3697], ["Si", 0.5, 0.5, 0.3697], ["Si", 0.6667, 0.8333, 0.3697], ["Si", 0.5, 1.0, 0.3697], ["Si", 0.6667, 0.3333, 0.3697], ["Si", 0.8333, 0.6667, 0.3697], ["Si", 0.8333, 0.1667, 0.3697], ["C", 0.1667, 0.6667, 0.3562], ["C", 0.3333, 0.0, 0.3562], ["C", 0.1667, 0.1667, 0.3562], ["C", 0.3333, 0.5, 0.3562], ["C", 0.5, 0.8333, 0.3562], ["C", 0.5, 0.3333, 0.3562], ["C", 0.6667, 0.6667, 0.3562], ["C", 0.8333, 0.0, 0.3562], ["C", 0.6667, 0.1667, 0.3562], ["C", 0.8333, 0.5, 0.3562], ["C", 0.0, 0.8333, 0.3562], ["C", 0.0, 0.3333, 0.3562], ["H", 0.1667, 0.6667, 0.3334], ["H", 0.3333, 0.0, 0.3334], ["H", 0.1667, 0.1667, 0.3334], ["H", 0.3333, 0.5, 0.3334], ["H", 0.5, 0.8333, 0.3334], ["H", 0.5, 0.3333, 0.3334], ["H", 0.6667, 0.6667, 0.3334], ["H", 0.8333, 0.0, 0.3334], ["H", 0.6667, 0.1667, 0.3334], ["H", 0.8333, 0.5, 0.3334], ["H", 0.0, 0.8333, 0.3334], ["H", 0.0, 0.3333, 0.3334], ["Si", 0.0008, 0.5027, 0.9966], ["Si", 0.173, 0.833, 0.9982], ["Si", 0.0016, 0.0027, 0.0001], ["Si", 0.1634, 0.3313, 0.0002], ["Si", 0.33, 0.6648, 0.0011], ["Si", 0.3277, 0.1634, 0.0011], ["Si", 0.4949, 0.5057, 0.9981], ["Si", 0.6616, 0.8342, 0.0006], ["Si", 0.497, 0.0008, 0.0031], ["Si", 0.6672, 0.337, 0.0067], ["Si", 0.8308, 0.6757, 0.9979], ["Si", 0.8308, 0.169, 0.9993], ["C", 0.1654, 0.6669, 0.0134], ["C", 0.331, 0.001, 0.0146], ["C", 0.1647, 0.1668, 0.0147], ["C", 0.3296, 0.4976, 0.0138], ["C", 0.4972, 0.8336, 0.0147], ["C", 0.4974, 0.3357, 0.0115], ["C", 0.663, 0.667, 0.0131], ["C", 0.8328, 0.0014, 0.0127], ["C", 0.6666, 0.1694, 0.0145], ["C", 0.8325, 0.5064, 0.012], ["C", 0.0028, 0.8349, 0.0116], ["C", 0.9976, 0.3336, 0.0125], ["Si", 0.1662, 0.6665, 0.0532], ["Si", 0.3317, 0.9991, 0.0542], ["Si", 0.1656, 0.1662, 0.0542], ["Si", 0.3325, 0.4997, 0.0537], ["Si", 0.4991, 0.8327, 0.0542], ["Si", 0.4991, 0.3343, 0.0539], ["Si", 0.6659, 0.6667, 0.0533], ["Si", 0.8339, 0.0006, 0.0533], ["Si", 0.6674, 0.1671, 0.0548], ["Si", 0.8343, 0.5023, 0.0535], ["Si", 0.0008, 0.8335, 0.0528], ["Si", 0.0001, 0.3337, 0.053], ["C", 0.1667, 0.5, 0.067], ["C", 0.3333, 0.8333, 0.067], ["C", 0.1667, 1.0, 0.067], ["C", 0.3333, 0.3333, 0.067], ["C", 0.5, 0.6667, 0.067], ["C", 0.5, 0.1667, 0.067], ["C", 0.6667, 0.5, 0.067], ["C", 0.8333, 0.8333, 0.067], ["C", 0.6667, 1.0, 0.067], ["C", 0.8333, 0.3333, 0.067], ["C", 0.0, 0.6667, 0.067], ["C", 0.0, 0.1667, 0.067], ["Si", 0.1667, 0.5, 0.1074], ["Si", 0.3333, 0.8333, 0.1074], ["Si", 0.1667, 1.0, 0.1074], ["Si", 0.3333, 0.3333, 0.1074], ["Si", 0.5, 0.6667, 0.1074], ["Si", 0.5, 0.1667, 0.1074], ["Si", 0.6667, 0.5, 0.1074], ["Si", 0.8333, 0.8333, 0.1074], ["Si", 0.6667, 1.0, 0.1074], ["Si", 0.8333, 0.3333, 0.1074], ["Si", 0.0, 0.6667, 0.1074], ["Si", 0.0, 0.1667, 0.1074], ["C", 0.1667, 0.6667, 0.1209], ["C", 0.3333, 0.0, 0.1209], ["C", 0.1667, 0.1667, 0.1209], ["C", 0.3333, 0.5, 0.1209], ["C", 0.5, 0.8333, 0.1209], ["C", 0.5, 0.3333, 0.1209], ["C", 0.6667, 0.6667, 0.1209], ["C", 0.8333, 0.0, 0.1209], ["C", 0.6667, 0.1667, 0.1209], ["C", 0.8333, 0.5, 0.1209], ["C", 0.0, 0.8333, 0.1209], ["C", 0.0, 0.3333, 0.1209], ["Si", 0.1667, 0.6667, 0.1611], ["Si", 0.3333, 0.0, 0.1611], ["Si", 0.1667, 0.1667, 0.1611], ["Si", 0.3333, 0.5, 0.1611], ["Si", 0.5, 0.8333, 0.1611], ["Si", 0.5, 0.3333, 0.1611], ["Si", 0.6667, 0.6667, 0.1611], ["Si", 0.8333, 0.0, 0.1611], ["Si", 0.6667, 0.1667, 0.1611], ["Si", 0.8333, 0.5, 0.1611], ["Si", 0.0, 0.8333, 0.1611], ["Si", 0.0, 0.3333, 0.1611], ["C", 1.0, 0.5, 0.1744], ["C", 0.1667, 0.8333, 0.1744], ["C", 0.0, 0.0, 0.1744], ["C", 0.1667, 0.3333, 0.1744], ["C", 0.3333, 0.6667, 0.1744], ["C", 0.3333, 0.1667, 0.1744], ["C", 0.5, 0.5, 0.1744], ["C", 0.6667, 0.8333, 0.1744], ["C", 0.5, 1.0, 0.1744], ["C", 0.6667, 0.3333, 0.1744], ["C", 0.8333, 0.6667, 0.1744], ["C", 0.8333, 0.1667, 0.1744], ["Si", 1.0, 0.5, 0.2148], ["Si", 0.1667, 0.8333, 0.2148], ["Si", 0.0, 0.0, 0.2148], ["Si", 0.1667, 0.3333, 0.2148], ["Si", 0.3333, 0.6667, 0.2148], ["Si", 0.3333, 0.1667, 0.2148], ["Si", 0.5, 0.5, 0.2148], ["Si", 0.6667, 0.8333, 0.2148], ["Si", 0.5, 1.0, 0.2148], ["Si", 0.6667, 0.3333, 0.2148], ["Si", 0.8333, 0.6667, 0.2148], ["Si", 0.8333, 0.1667, 0.2148], ["C", 0.1667, 0.6667, 0.2283], ["C", 0.3333, 0.0, 0.2283], ["C", 0.1667, 0.1667, 0.2283], ["C", 0.3333, 0.5, 0.2283], ["C", 0.5, 0.8333, 0.2283], ["C", 0.5, 0.3333, 0.2283], ["C", 0.6667, 0.6667, 0.2283], ["C", 0.8333, 0.0, 0.2283], ["C", 0.6667, 0.1667, 0.2283], ["C", 0.8333, 0.5, 0.2283], ["C", 0.0, 0.8333, 0.2283], ["C", 0.0, 0.3333, 0.2283], ["H", 0.1667, 0.6667, 0.2511], ["H", 0.3333, 0.0, 0.2511], ["H", 0.1667, 0.1667, 0.2511], ["H", 0.3333, 0.5, 0.2511], ["H", 0.5, 0.8333, 0.2511], ["H", 0.5, 0.3333, 0.2511], ["H", 0.6667, 0.6667, 0.2511], ["H", 0.8333, 0.0, 0.2511], ["H", 0.6667, 0.1667, 0.2511], ["H", 0.8333, 0.5, 0.2511], ["H", 0.0, 0.8333, 0.2511], ["H", 0.0, 0.3333, 0.2511], ["O", 0.8788, 0.3528, 0.6845], ["O", 0.291, 0.4562, 0.8258], ["O", 0.8464, 0.2006, 0.6202], ["O", 0.3646, 0.7076, 0.6199], ["O", 0.9916, 0.9135, 0.7876], ["Ta", 0.4302, 0.1028, 0.6786], ["O", 0.9821, 0.1321, 0.8127], ["O", 0.5526, 0.9214, 0.7424], ["O", 0.587, 0.0622, 0.921], ["O", 0.7473, 0.4033, 0.8669], ["O", 0.9713, 0.7443, 0.7134], ["O", 0.5844, 0.2744, 0.6653], ["O", 0.5564, 0.6101, 0.7279], ["O", 0.4814, 0.9828, 0.7954], ["O", 0.3089, 0.1527, 0.6189], ["O", 0.0593, 0.2755, 0.867], ["Ta", 0.9802, 0.8933, 0.8691], ["Ta", 0.6067, 0.9183, 0.7803], ["O", 0.0007, 0.6554, 0.7709], ["O", 0.0117, 0.1672, 0.6667], ["O", 0.3374, 0.6604, 0.9668], ["O", 0.8815, 0.0013, 0.8663], ["O", 0.2133, 0.8472, 0.9641], ["Ta", 0.7876, 0.8255, 0.9361], ["O", 0.4872, 0.4561, 0.7832], ["Ta", 0.3873, 0.8732, 0.7186], ["O", 0.7527, 0.651, 0.7721], ["O", 0.6965, 0.1211, 0.8643], ["Ta", 0.2425, 0.426, 0.8662], ["O", 0.3931, 0.7709, 0.9189], ["Ta", 0.8826, 0.151, 0.8438], ["O", 0.3563, 0.6891, 0.7098], ["O", 0.5049, 0.7066, 0.6672], ["O", 0.5092, 0.7218, 0.7887], ["O", 0.3068, 0.9976, 0.9119], ["O", 0.8299, 0.6597, 0.6198], ["O", 0.3639, 0.3421, 0.8705], ["Ta", 0.8591, 0.2011, 0.6602], ["O", 0.0193, 0.0214, 0.9642], ["O", 0.2511, 0.3832, 0.6993], ["O", 0.8089, 0.0084, 0.9244], ["O", 0.1015, 0.051, 0.7152], ["O", 0.6674, 0.8539, 0.6187], ["Si", 0.9706, 0.0508, 0.7823], ["O", 0.2101, 0.5922, 0.7827], ["O", 0.1975, 0.1768, 0.9181], ["O", 0.9931, 0.5057, 0.9636], ["O", 0.7452, 0.4659, 0.728], ["O", 0.0031, 0.5407, 0.6203], ["Ta", 0.6112, 0.5013, 0.7505], ["O", 0.6227, 0.2512, 0.8196], ["O", 0.0792, 0.7731, 0.8779], ["Ta", 0.1494, 0.1358, 0.6434], ["O", 0.4214, 0.9168, 0.6714], ["Ta", 0.9214, 0.5412, 0.705], ["O", 0.1972, 0.5798, 0.8635], ["O", 0.6772, 0.3555, 0.6175], ["O", 0.4152, 0.2998, 0.7357], ["O", 0.0956, 0.1677, 0.7625], ["O", 0.8878, 0.783, 0.8376], ["O", 0.1582, 0.8321, 0.619], ["Si", 0.757, 0.1225, 0.9323], ["O", 0.8248, 0.7097, 0.9639], ["O", 0.0787, 0.6463, 0.6748], ["O", 0.526, 0.4793, 0.6761], ["O", 0.8095, 0.5262, 0.8159], ["O", 0.1717, 0.3022, 0.6213], ["O", 0.8038, 0.1644, 0.9654], ["O", 0.0067, 0.0025, 0.618], ["O", 0.4782, 0.514, 0.9636], ["Ta", 0.2256, 0.2509, 0.7305], ["O", 0.6143, 0.6949, 0.9181], ["Ta", 0.4289, 0.5621, 0.696], ["O", 0.8206, 0.2723, 0.9138], ["O", 0.246, 0.9286, 0.7021], ["Ta", 0.5445, 0.0582, 0.8336], ["Si", 0.7728, 0.3844, 0.8328], ["O", 0.5014, 0.0987, 0.7136], ["Ta", 0.0088, 0.698, 0.6437], ["O", 0.3065, 0.4911, 0.9067], ["Si", 0.1336, 0.6421, 0.7592], ["Ta", 0.1894, 0.7432, 0.8523], ["Ta", 0.3753, 0.9168, 0.9371], ["Ta", 0.3333, 0.1719, 0.8895], ["O", 0.3071, 0.1588, 0.9665], ["O", 0.3846, 0.8846, 0.8494], ["O", 0.2577, 0.8044, 0.7491], ["Ta", 0.3477, 0.5221, 0.7879], ["O", 0.1011, 0.7434, 0.8194], ["O", 0.4749, 0.1413, 0.8664], ["O", 0.51, 0.0029, 0.6188], ["O", 0.9112, 0.8326, 0.9071], ["O", 0.8058, 0.9938, 0.7708], ["O", 0.6555, 0.8335, 0.9663], ["Si", 0.1715, 0.1673, 0.9515], ["Ta", 0.4249, 0.6173, 0.9344], ["O", 0.5274, 0.5009, 0.62], ["O", 0.2896, 0.1637, 0.6729], ["Ta", 0.6421, 0.4611, 0.6469], ["O", 0.2674, 0.4239, 0.7538], ["O", 0.8929, 0.3329, 0.8317], ["Ta", 0.6537, 0.2464, 0.8926], ["O", 0.1723, 0.0479, 0.8644], ["O", 0.6965, 0.0128, 0.8198], ["O", 0.819, 0.5694, 0.6681], ["O", 0.5208, 0.2844, 0.9114], ["O", 0.0567, 0.5384, 0.7311], ["Si", 0.082, 0.9042, 0.7001], ["O", 0.0489, 0.897, 0.6652], ["Ta", 0.5219, 0.8553, 0.6428], ["O", 0.4987, 0.0096, 0.9691], ["O", 0.6967, 0.0285, 0.6666], ["O", 0.1654, 0.306, 0.9654], ["Ta", 0.9175, 0.7159, 0.7991]]}, "structure_after_r2scan": {"lattice_angstrom": [[9.228, 5.328, 0.0], [-9.228, 5.328, 0.0], [0.0, 0.0, 46.884]], "sites_fractional": [["Si", 0.0015, 0.5043, 0.5851], ["Si", 0.1674, 0.8323, 0.5845], ["Si", 0.0026, 0.9997, 0.5831], ["Si", 0.1703, 0.332, 0.5853], ["Si", 0.3379, 0.6709, 0.5846], ["Si", 0.3333, 0.1662, 0.5838], ["Si", 0.5058, 0.4992, 0.5853], ["Si", 0.6678, 0.8346, 0.5839], ["Si", 0.5022, 0.9993, 0.5847], ["Si", 0.6689, 0.3338, 0.5828], ["Si", 0.8335, 0.6652, 0.5841], ["Si", 0.8358, 0.1707, 0.5848], ["C", 0.1697, 0.6674, 0.5712], ["C", 0.3347, 0.9996, 0.5718], ["C", 0.1677, 0.1671, 0.5701], ["C", 0.3368, 0.5006, 0.573], ["C", 0.5025, 0.8346, 0.5701], ["C", 0.5004, 0.3321, 0.5707], ["C", 0.6685, 0.6678, 0.5714], ["C", 0.8358, 0.0025, 0.5718], ["C", 0.6685, 0.1665, 0.5711], ["C", 0.8352, 0.5007, 0.5702], ["C", 0.0006, 0.8324, 0.5709], ["C", 0.0042, 0.3365, 0.5725], ["Si", 0.1672, 0.6668, 0.531], ["Si", 0.3335, 0.9996, 0.5311], ["Si", 0.1668, 0.167, 0.5305], ["Si", 0.3339, 0.4999, 0.5316], ["Si", 0.5002, 0.8335, 0.5306], ["Si", 0.4997, 0.3331, 0.5307], ["Si", 0.6667, 0.6666, 0.531], ["Si", 0.8335, 0.0006, 0.531], ["Si", 0.6668, 0.1662, 0.5309], ["Si", 0.8339, 0.5003, 0.5306], ["Si", 0.9999, 0.8328, 0.5307], ["Si", 0.0009, 0.3341, 0.5314], ["C", 0.1667, 0.5, 0.5175], ["C", 0.3333, 0.8333, 0.5175], ["C", 0.1667, 1.0, 0.5175], ["C", 0.3333, 0.3333, 0.5175], ["C", 0.5, 0.6667, 0.5175], ["C", 0.5, 0.1667, 0.5175], ["C", 0.6667, 0.5, 0.5175], ["C", 0.8333, 0.8333, 0.5175], ["C", 0.6667, 1.0, 0.5175], ["C", 0.8333, 0.3333, 0.5175], ["C", 0.0, 0.6667, 0.5175], ["C", 0.0, 0.1667, 0.5175], ["Si", 0.1667, 0.5, 0.4771], ["Si", 0.3333, 0.8333, 0.4771], ["Si", 0.1667, 1.0, 0.4771], ["Si", 0.3333, 0.3333, 0.4771], ["Si", 0.5, 0.6667, 0.4771], ["Si", 0.5, 0.1667, 0.4771], ["Si", 0.6667, 0.5, 0.4771], ["Si", 0.8333, 0.8333, 0.4771], ["Si", 0.6667, 1.0, 0.4771], ["Si", 0.8333, 0.3333, 0.4771], ["Si", 0.0, 0.6667, 0.4771], ["Si", 0.0, 0.1667, 0.4771], ["C", 0.1667, 0.6667, 0.4637], ["C", 0.3333, 0.0, 0.4637], ["C", 0.1667, 0.1667, 0.4637], ["C", 0.3333, 0.5, 0.4637], ["C", 0.5, 0.8333, 0.4637], ["C", 0.5, 0.3333, 0.4637], ["C", 0.6667, 0.6667, 0.4637], ["C", 0.8333, 0.0, 0.4637], ["C", 0.6667, 0.1667, 0.4637], ["C", 0.8333, 0.5, 0.4637], ["C", 0.0, 0.8333, 0.4637], ["C", 0.0, 0.3333, 0.4637], ["Si", 0.1667, 0.6667, 0.4234], ["Si", 0.3333, 0.0, 0.4234], ["Si", 0.1667, 0.1667, 0.4234], ["Si", 0.3333, 0.5, 0.4234], ["Si", 0.5, 0.8333, 0.4234], ["Si", 0.5, 0.3333, 0.4234], ["Si", 0.6667, 0.6667, 0.4234], ["Si", 0.8333, 0.0, 0.4234], ["Si", 0.6667, 0.1667, 0.4234], ["Si", 0.8333, 0.5, 0.4234], ["Si", 0.0, 0.8333, 0.4234], ["Si", 0.0, 0.3333, 0.4234], ["C", 1.0, 0.5, 0.4101], ["C", 0.1667, 0.8333, 0.4101], ["C", 0.0, 0.0, 0.4101], ["C", 0.1667, 0.3333, 0.4101], ["C", 0.3333, 0.6667, 0.4101], ["C", 0.3333, 0.1667, 0.4101], ["C", 0.5, 0.5, 0.4101], ["C", 0.6667, 0.8333, 0.4101], ["C", 0.5, 1.0, 0.4101], ["C", 0.6667, 0.3333, 0.4101], ["C", 0.8333, 0.6667, 0.4101], ["C", 0.8333, 0.1667, 0.4101], ["Si", 1.0, 0.5, 0.3697], ["Si", 0.1667, 0.8333, 0.3697], ["Si", 0.0, 0.0, 0.3697], ["Si", 0.1667, 0.3333, 0.3697], ["Si", 0.3333, 0.6667, 0.3697], ["Si", 0.3333, 0.1667, 0.3697], ["Si", 0.5, 0.5, 0.3697], ["Si", 0.6667, 0.8333, 0.3697], ["Si", 0.5, 1.0, 0.3697], ["Si", 0.6667, 0.3333, 0.3697], ["Si", 0.8333, 0.6667, 0.3697], ["Si", 0.8333, 0.1667, 0.3697], ["C", 0.1667, 0.6667, 0.3562], ["C", 0.3333, 0.0, 0.3562], ["C", 0.1667, 0.1667, 0.3562], ["C", 0.3333, 0.5, 0.3562], ["C", 0.5, 0.8333, 0.3562], ["C", 0.5, 0.3333, 0.3562], ["C", 0.6667, 0.6667, 0.3562], ["C", 0.8333, 0.0, 0.3562], ["C", 0.6667, 0.1667, 0.3562], ["C", 0.8333, 0.5, 0.3562], ["C", 0.0, 0.8333, 0.3562], ["C", 0.0, 0.3333, 0.3562], ["H", 0.1667, 0.6667, 0.3334], ["H", 0.3333, 0.0, 0.3334], ["H", 0.1667, 0.1667, 0.3334], ["H", 0.3333, 0.5, 0.3334], ["H", 0.5, 0.8333, 0.3334], ["H", 0.5, 0.3333, 0.3334], ["H", 0.6667, 0.6667, 0.3334], ["H", 0.8333, 0.0, 0.3334], ["H", 0.6667, 0.1667, 0.3334], ["H", 0.8333, 0.5, 0.3334], ["H", 0.0, 0.8333, 0.3334], ["H", 0.0, 0.3333, 0.3334], ["Si", 0.0001, 0.4993, 0.9965], ["Si", 0.1698, 0.8292, 0.999], ["Si", 0.0008, 0.9996, 0.0005], ["Si", 0.1622, 0.3279, 0.9995], ["Si", 0.3307, 0.6653, 0.0005], ["Si", 0.3279, 0.1614, 0.0012], ["Si", 0.4936, 0.5028, 0.9984], ["Si", 0.6626, 0.8325, 0.0008], ["Si", 0.4953, 0.9982, 0.0026], ["Si", 0.6668, 0.3349, 0.0064], ["Si", 0.8297, 0.671, 0.9986], ["Si", 0.8296, 0.1647, 0.9993], ["C", 0.1649, 0.664, 0.0135], ["C", 0.3301, 0.9987, 0.0146], ["C", 0.1645, 0.165, 0.0147], ["C", 0.3279, 0.4967, 0.0131], ["C", 0.4979, 0.8325, 0.0144], ["C", 0.4971, 0.3339, 0.0117], ["C", 0.662, 0.6645, 0.0133], ["C", 0.8325, 0.9992, 0.013], ["C", 0.6653, 0.1668, 0.014], ["C", 0.8325, 0.5035, 0.012], ["C", 0.001, 0.8319, 0.0121], ["C", 0.9968, 0.3303, 0.0121], ["Si", 0.1664, 0.6658, 0.0532], ["Si", 0.3316, 0.9987, 0.0541], ["Si", 0.1655, 0.1659, 0.0541], ["Si", 0.3319, 0.4996, 0.0534], ["Si", 0.4991, 0.8325, 0.0541], ["Si", 0.4993, 0.3339, 0.0539], ["Si", 0.6655, 0.6661, 0.0534], ["Si", 0.834, 0.0002, 0.0534], ["Si", 0.667, 0.1666, 0.0546], ["Si", 0.8339, 0.5014, 0.0535], ["Si", 0.0005, 0.833, 0.053], ["Si", 0.0001, 0.333, 0.0527], ["C", 0.1667, 0.5, 0.067], ["C", 0.3333, 0.8333, 0.067], ["C", 0.1667, 1.0, 0.067], ["C", 0.3333, 0.3333, 0.067], ["C", 0.5, 0.6667, 0.067], ["C", 0.5, 0.1667, 0.067], ["C", 0.6667, 0.5, 0.067], ["C", 0.8333, 0.8333, 0.067], ["C", 0.6667, 1.0, 0.067], ["C", 0.8333, 0.3333, 0.067], ["C", 0.0, 0.6667, 0.067], ["C", 0.0, 0.1667, 0.067], ["Si", 0.1667, 0.5, 0.1074], ["Si", 0.3333, 0.8333, 0.1074], ["Si", 0.1667, 1.0, 0.1074], ["Si", 0.3333, 0.3333, 0.1074], ["Si", 0.5, 0.6667, 0.1074], ["Si", 0.5, 0.1667, 0.1074], ["Si", 0.6667, 0.5, 0.1074], ["Si", 0.8333, 0.8333, 0.1074], ["Si", 0.6667, 1.0, 0.1074], ["Si", 0.8333, 0.3333, 0.1074], ["Si", 0.0, 0.6667, 0.1074], ["Si", 0.0, 0.1667, 0.1074], ["C", 0.1667, 0.6667, 0.1209], ["C", 0.3333, 0.0, 0.1209], ["C", 0.1667, 0.1667, 0.1209], ["C", 0.3333, 0.5, 0.1209], ["C", 0.5, 0.8333, 0.1209], ["C", 0.5, 0.3333, 0.1209], ["C", 0.6667, 0.6667, 0.1209], ["C", 0.8333, 0.0, 0.1209], ["C", 0.6667, 0.1667, 0.1209], ["C", 0.8333, 0.5, 0.1209], ["C", 0.0, 0.8333, 0.1209], ["C", 0.0, 0.3333, 0.1209], ["Si", 0.1667, 0.6667, 0.1611], ["Si", 0.3333, 0.0, 0.1611], ["Si", 0.1667, 0.1667, 0.1611], ["Si", 0.3333, 0.5, 0.1611], ["Si", 0.5, 0.8333, 0.1611], ["Si", 0.5, 0.3333, 0.1611], ["Si", 0.6667, 0.6667, 0.1611], ["Si", 0.8333, 0.0, 0.1611], ["Si", 0.6667, 0.1667, 0.1611], ["Si", 0.8333, 0.5, 0.1611], ["Si", 0.0, 0.8333, 0.1611], ["Si", 0.0, 0.3333, 0.1611], ["C", 1.0, 0.5, 0.1744], ["C", 0.1667, 0.8333, 0.1744], ["C", 0.0, 0.0, 0.1744], ["C", 0.1667, 0.3333, 0.1744], ["C", 0.3333, 0.6667, 0.1744], ["C", 0.3333, 0.1667, 0.1744], ["C", 0.5, 0.5, 0.1744], ["C", 0.6667, 0.8333, 0.1744], ["C", 0.5, 1.0, 0.1744], ["C", 0.6667, 0.3333, 0.1744], ["C", 0.8333, 0.6667, 0.1744], ["C", 0.8333, 0.1667, 0.1744], ["Si", 1.0, 0.5, 0.2148], ["Si", 0.1667, 0.8333, 0.2148], ["Si", 0.0, 0.0, 0.2148], ["Si", 0.1667, 0.3333, 0.2148], ["Si", 0.3333, 0.6667, 0.2148], ["Si", 0.3333, 0.1667, 0.2148], ["Si", 0.5, 0.5, 0.2148], ["Si", 0.6667, 0.8333, 0.2148], ["Si", 0.5, 1.0, 0.2148], ["Si", 0.6667, 0.3333, 0.2148], ["Si", 0.8333, 0.6667, 0.2148], ["Si", 0.8333, 0.1667, 0.2148], ["C", 0.1667, 0.6667, 0.2283], ["C", 0.3333, 0.0, 0.2283], ["C", 0.1667, 0.1667, 0.2283], ["C", 0.3333, 0.5, 0.2283], ["C", 0.5, 0.8333, 0.2283], ["C", 0.5, 0.3333, 0.2283], ["C", 0.6667, 0.6667, 0.2283], ["C", 0.8333, 0.0, 0.2283], ["C", 0.6667, 0.1667, 0.2283], ["C", 0.8333, 0.5, 0.2283], ["C", 0.0, 0.8333, 0.2283], ["C", 0.0, 0.3333, 0.2283], ["H", 0.1667, 0.6667, 0.2511], ["H", 0.3333, 0.0, 0.2511], ["H", 0.1667, 0.1667, 0.2511], ["H", 0.3333, 0.5, 0.2511], ["H", 0.5, 0.8333, 0.2511], ["H", 0.5, 0.3333, 0.2511], ["H", 0.6667, 0.6667, 0.2511], ["H", 0.8333, 0.0, 0.2511], ["H", 0.6667, 0.1667, 0.2511], ["H", 0.8333, 0.5, 0.2511], ["H", 0.0, 0.8333, 0.2511], ["H", 0.0, 0.3333, 0.2511], ["O", 0.8609, 0.3237, 0.6842], ["O", 0.2774, 0.4138, 0.8255], ["O", 0.8403, 0.1866, 0.6199], ["O", 0.3568, 0.6937, 0.6193], ["O", 0.9755, 0.8677, 0.7873], ["Ta", 0.4111, 0.073, 0.6791], ["O", 0.9672, 0.0861, 0.8122], ["O", 0.539, 0.8926, 0.7429], ["O", 0.583, 0.0263, 0.921], ["O", 0.7332, 0.3587, 0.8657], ["O", 0.9557, 0.709, 0.7152], ["O", 0.5629, 0.2426, 0.6642], ["O", 0.5458, 0.5798, 0.727], ["O", 0.4653, 0.9356, 0.7962], ["O", 0.3159, 0.1628, 0.6186], ["O", 0.0464, 0.2308, 0.8663], ["Ta", 0.9669, 0.8492, 0.8698], ["Ta", 0.5928, 0.8762, 0.7802], ["O", 0.985, 0.6108, 0.7716], ["O", 0.0035, 0.1521, 0.6658], ["O", 0.3452, 0.6752, 0.9655], ["O", 0.8643, 0.9537, 0.8654], ["O", 0.2025, 0.8343, 0.9648], ["Ta", 0.7803, 0.8071, 0.9365], ["O", 0.4672, 0.4107, 0.7813], ["Ta", 0.3723, 0.8457, 0.7195], ["O", 0.7364, 0.6096, 0.772], ["O", 0.6847, 0.079, 0.8642], ["Ta", 0.2291, 0.3833, 0.8657], ["O", 0.3766, 0.7395, 0.9158], ["Ta", 0.8691, 0.1059, 0.8433], ["O", 0.345, 0.6641, 0.7102], ["O", 0.4883, 0.6796, 0.6668], ["O", 0.494, 0.6778, 0.7872], ["O", 0.2994, 0.9656, 0.9139], ["O", 0.833, 0.6562, 0.6193], ["O", 0.3512, 0.2992, 0.8694], ["Ta", 0.8446, 0.176, 0.6597], ["O", 0.0193, 0.0145, 0.9647], ["O", 0.2347, 0.3565, 0.6982], ["O", 0.8177, 0.9946, 0.9241], ["O", 0.0757, 0.0151, 0.7141], ["O", 0.6606, 0.8394, 0.6187], ["Si", 0.9566, 0.0066, 0.7816], ["O", 0.1977, 0.5528, 0.782], ["O", 0.1921, 0.1537, 0.9182], ["O", 0.9944, 0.5012, 0.9636], ["O", 0.7272, 0.4297, 0.7269], ["O", 0.9993, 0.5255, 0.6196], ["Ta", 0.5978, 0.4666, 0.7491], ["O", 0.6046, 0.2027, 0.8194], ["O", 0.0663, 0.7312, 0.8787], ["Ta", 0.1549, 0.1485, 0.642], ["O", 0.4054, 0.8899, 0.6715], ["Ta", 0.9109, 0.5113, 0.7045], ["O", 0.174, 0.5294, 0.8629], ["O", 0.6729, 0.3416, 0.6173], ["O", 0.3938, 0.2624, 0.7328], ["O", 0.0838, 0.1248, 0.7623], ["O", 0.8738, 0.7358, 0.8383], ["O", 0.151, 0.8194, 0.6194], ["Si", 0.754, 0.0992, 0.9326], ["O", 0.8208, 0.697, 0.9643], ["O", 0.0609, 0.6125, 0.675], ["O", 0.5023, 0.4456, 0.6753], ["O", 0.7909, 0.4777, 0.8146], ["O", 0.1741, 0.3114, 0.6208], ["O", 0.8003, 0.15, 0.9652], ["O", 0.0161, 0.0047, 0.6184], ["O", 0.4725, 0.508, 0.9638], ["Ta", 0.2058, 0.2162, 0.7289], ["O", 0.6039, 0.6794, 0.918], ["Ta", 0.4136, 0.5349, 0.6958], ["O", 0.8133, 0.245, 0.9131], ["O", 0.2296, 0.9002, 0.703], ["Ta", 0.5295, 0.0122, 0.8343], ["Si", 0.7563, 0.3368, 0.8318], ["O", 0.4863, 0.0699, 0.7138], ["Ta", 0.9989, 0.6788, 0.6436], ["O", 0.3029, 0.4602, 0.9056], ["Si", 0.1199, 0.6035, 0.759], ["Ta", 0.1739, 0.698, 0.853], ["Ta", 0.3635, 0.8803, 0.9391], ["Ta", 0.322, 0.1346, 0.8904], ["O", 0.3085, 0.1565, 0.9666], ["O", 0.3692, 0.8373, 0.8496], ["O", 0.2402, 0.7687, 0.7495], ["Ta", 0.332, 0.4791, 0.7874], ["O", 0.0857, 0.6995, 0.8201], ["O", 0.4597, 0.0962, 0.8671], ["O", 0.5049, 0.9881, 0.6194], ["O", 0.8963, 0.7953, 0.9076], ["O", 0.7917, 0.9492, 0.7701], ["O", 0.6609, 0.8318, 0.9663], ["Si", 0.1701, 0.1579, 0.9518], ["Ta", 0.4134, 0.5958, 0.9329], ["O", 0.527, 0.4917, 0.6198], ["O", 0.2686, 0.133, 0.6726], ["Ta", 0.6263, 0.4338, 0.6471], ["O", 0.2478, 0.3844, 0.7529], ["O", 0.8764, 0.2851, 0.8299], ["Ta", 0.6416, 0.2065, 0.8923], ["O", 0.1576, 0.0058, 0.8659], ["O", 0.6819, 0.9679, 0.8197], ["O", 0.8029, 0.5404, 0.6674], ["O", 0.5111, 0.25, 0.9107], ["O", 0.0435, 0.5025, 0.7306], ["Si", 0.0618, 0.8681, 0.7008], ["O", 0.0224, 0.8471, 0.6667], ["Ta", 0.5126, 0.8344, 0.6429], ["O", 0.4913, 0.0008, 0.9684], ["O", 0.6852, 0.0007, 0.6665], ["O", 0.165, 0.3, 0.9645], ["Ta", 0.9014, 0.6708, 0.7996]]}, "definitions": "The barrier for holes is the channel's valence edge less the insulator's, and that for electrons is the insulator's conduction edge less the channel's. By our own rule, the glass's valence edge passes over one filled level for every 20 anions, which in oxides usually puts it 0.2 to 0.7 eV under the highest, and with nitrogen can put it further. Its conduction edge passes over up to as many empty levels that are spread over fewer than ten atoms.", "run_times": ["r²SCAN and HSE06 on the channel's crystal (8 atoms): 8 s on 16 vCPUs (Intel Xeon).", "melt, quench and vibrations of the glass with PET-MAD, 6 runs (102 atoms): 1,055 to 2,287 s each on 4 vCPUs (AMD EPYC, Intel Xeon).", "r²SCAN relaxation of the glass in the DFT code, 6 runs (102 atoms): 179 to 364 s each on 16 vCPUs (AMD EPYC, Intel Xeon).", "levels of the glass in the DFT code, once with HSE06 and twice with dielectric-dependent PBE0, 6 runs (102 atoms): 189 to 661 s each on 16 vCPUs (AMD EPYC, Intel Xeon).", "melt and quench of the insulator on the channel with PET-MAD, 10 runs (282 atoms): 726 to 1,433 s each on 16 vCPUs (AMD EPYC, Intel Xeon).", "r²SCAN relaxation of the stack in the DFT code, 10 runs (378 atoms): 248 to 568 s each on 16 vCPUs (AMD EPYC, Intel Xeon)."]}